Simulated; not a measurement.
{"formula": "CsAuCl3", "space_group": "Pm-3m", "property": "electric field gradients and quadrupole couplings", "method": {"name": "r²SCAN+rVV10", "program": "dft", "known_error": "In our tests on 74 crystals, 83 quadrupole couplings of various elements lay typically 10% from the measured ones, and within 25% four times in five, though small ones can be far off."}, "notes": ["The gradients are for atoms at rest. Vzz is the tensor's principal value of largest size. A coupling is the size of eQVzz/h, for the isotope's tabulated quadrupole moment Q (Stone, IAEA, INDC(NDS)-0833, 2021).", "Spin–orbit coupling is left out, which can move the gradients at and beside Au. In our tests it moved some heavy elements' by next to nothing, and Bi's in Bi₂Se₃ by over half."], "caution": "The crystal's structure or ground state is in some doubt; see the notes after the results.", "structure": {"cell": {"a": 5.105}, "sites": [["Cs", "1a", 0, 0, 0], ["Au", "1b", 0.5, 0.5, 0.5], ["Cl", "3c", 0, 0.5, 0.5]], "relaxed_in": "r²SCAN+rVV10", "starting_structure": "a calculated one from the Materials Project"}, "values": {"sites": {"Cs": {"Vzz_1e21_V_per_m2": 0.0}, "Au": {"Vzz_1e21_V_per_m2": 0.0}, "Cl": {"Vzz_1e21_V_per_m2": 24.9, "asymmetry": 0.0, "Vzz_axis": "along ⟨100⟩ (towards a neighbouring Au)", "isotope": "35Cl", "quadrupole_coupling_size_MHz": 49.1, "highest_NQR_line_MHz": 24.6}}}, "ground_state": {"method": "r²SCAN+rVV10", "program": "dft", "energy_above_hull_meV_per_atom": 45, "magnetic_order": "none"}, "notes_on_the_results": {"notes": ["Among the atoms of Cl, Vzz lies along 3 different directions.", "By Löwdin's projections, Cl's p orbital along the axis of Vzz holds 1.59 electrons, and the two across it 1.90 each on average. These counts move charge from anions to cations, so they compare only between sites with like neighbours, and to about 0.03 electron. In our tests such counts followed large changes of a gradient, but not always those of about 10%.", "The remaining notes are on the crystal's structure and ground state.", "The crystal lies 45 meV per atom above another structure of this formula, a measured one (COD 1010201) in space group I4/mmm.", "In our runs, under 1% of the halogen-rich crystals that began from a measured structure were metals without moments. So the real crystal may distort, split its valences or take moments, and have a gap, though HSE06 seldom opened one in such a metal's own structure."]}, "run_times": {"this_property": ["r²SCAN+rVV10 single point with electric field gradients, 2 runs (5 atoms): 9 s (1,458 k-points) and 12 s (3,456 k-points) on 4 vCPUs (AMD EPYC).", "r²SCAN+rVV10 single point (5 atoms, 686 k-points): 10 s on 4 vCPUs (AMD EPYC).", "Together these used 2.1 vCPU-minutes."]}}